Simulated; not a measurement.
{"formula": "Y5Pt2Au2", "space_group": "Cmce", "property": "Mössbauer parameters", "of": {"nucleus": "197Au"}, "method": {"name": "r²SCAN", "program": "dft", "known_error": "Those of linear gold(I) were 11 to 38% too small, and those of square-planar gold(III) up to 1.9 mm/s off, most of all where the measured one is near zero."}, "notes": ["Spin–orbit coupling is left out, which can move the gradients at and beside Pt and Au. In our tests it moved some heavy elements' by next to nothing, and Bi's in Bi₂Se₃ by over half.", "The line was fitted to shifts from −1.47 to +2.45 mm/s, so one outside that range may be further off."], "structure": {"cell": {"a": 15.389, "b": 7.453, "c": 7.602}, "sites": [["Y", "4a", 0, 0, 0], ["Y", "16g", 0.1344, 0.1721, 0.33], ["Pt", "8f", 0, 0.1295, 0.632], ["Au", "8d", 0.2059, 0, 0]], "relaxed_in": "r²SCAN", "starting_structure": "a calculated one from the Alexandria database"}, "values": {"sites": {"Au": {"isomer_shift_mm_per_s": null, "quadrupole_splitting_mm_per_s": -1.76, "Vzz_1e21_V_per_m2": -16.5, "asymmetry": 0.22, "Vzz_axis": "along a (towards a neighbouring Y)"}}}, "ground_state": {"method": "r²SCAN", "program": "dft", "energy_above_hull_meV_per_atom": 32, "magnetic_order": "none"}, "notes_on_the_results": {"notes": ["The parameters are for atoms at rest. Velocities are for the γ ray of 77.3 keV. The splitting has the sign of eQVzz, for the ground level's tabulated quadrupole moment Q of +547 mb (Stone, IAEA, INDC(NDS)-0833, 2021).", "At Au the isomer shift comes out as +7.44 mm/s.", "By Löwdin's projections in the DFT code, Au's d orbitals hold 9.58 electrons, and dxy + dx²−y² − (dxz + dyz)/2 − dz² is +0.02, with z along the axis of Vzz. These counts move charge from anions to cations, so they compare only between sites with like neighbours, and to about 0.03 electron. A positive imbalance makes Vzz more positive, but uneven p orbitals, which aren't counted, often outweigh it.", "The isomer shift is against a source in Pt, from the density at the nucleus by a straight line that is fitted to the measured shifts of 12 sites. It misses those by nearly a fifth of their range, so the shift isn't given as a value."]}, "run_times": {"this_property": ["r²SCAN single point with electric field gradients (18 atoms, 560 k-points): 96 s on 16 vCPUs (Intel Xeon).", "r²SCAN single point with electric field gradients on a coarser k-mesh as a check (18 atoms, 200 k-points): 44 s on 4 vCPUs (Intel Xeon).", "r²SCAN single point (18 atoms, 200 k-points): 20 s on 16 vCPUs (AMD EPYC).", "Together these used 34 vCPU-minutes."]}}